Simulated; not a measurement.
{"formula": "Ba5Si6", "space_group": "Cmmm", "property": "orbital make-up of the electronic states", "method": {"name": "r²SCAN, with Löwdin's projections of the states", "program": "our DFT code", "known_error": "In our tests on 61 crystals, our DFT code and VASP agreed within 0.05 eV on a centre and 1 point on a share nine times in ten, but another choice of orbitals often changes a share by 10 to 60% of itself, and typically moves a centre by 0.1 eV, or by 0.3 for an early metal's d and 0.7 for a metal's p."}, "notes": ["Our DFT code projects the states on free atoms' orbitals, made orthogonal by Löwdin's method, and our own script averages over energy, so counts and shares are approximate.", "A shell's centre is the mean energy of the middle 80% of its filled states, over all its element's atoms, and its marks are the means around their 10% and 90% points. Its count includes its share of the bonds, so a formally empty shell has one too.", "Energies are from the Fermi level, and states are counted down to −17 eV. A shell may have gaps between its marks, so its centre is a mean and needn't be a level. Weight in a distant band can pull a mark far out, and the centre too.", "Densities of states are of both spins, and are converged to about 5%, except beside narrow peaks and in dips. Those at the Fermi level are averaged over about 0.1 eV, so beside a steep edge they take in its tail.", "The rest of the states lies in shells that aren't named, such as most elements' outer s, or in no orbital, as between the atoms. Most metals' empty p shells aren't projected on, so their neighbours' counts and shares take in part of that weight.", "The empty d shell of Ba is projected on for the shares, and not for the counts.", "The d shell of Ba is wide enough to take in part of the neighbours' states, so its weight at the Fermi level can be too high.", "These states are calculated without spin–orbit coupling, which would split Ba 5p."], "values": {"filled_shells": {"Ba 5p": {"electrons_per_atom": 6.0, "centre_eV": -14.07, "lower_mark_eV": -14.5, "upper_mark_eV": -13.4}, "Si 3p": {"electrons_per_atom": 3.5, "centre_eV": -2.81, "lower_mark_eV": -7.8, "upper_mark_eV": -0.9}}, "states_at_the_fermi_level_per_eV_per_atom": 0.45, "mean_states_per_eV_per_atom_in_ranges_from_the_fermi_level": {"−1.5 to 0 eV": 0.44, "−0.3 to 0 eV": 0.35, "0 to 0.3 eV": 0.46, "0 to 1.5 eV": 0.62}, "shares_at_the_fermi_level_percent": {"Ba 5d": 59, "Si 3p": 28, "the rest": 13}, "states_at_the_fermi_level_per_eV_per_atom_of_its_element": {"Ba 5d": 0.59, "Si 3p": 0.23}}, "structure": {"cell": {"a": 4.116, "b": 31.195, "c": 5.084}, "sites": [["Ba", "2a", 0, 0, 0], ["Ba", "4i", 0, 0.3877, 0], ["Ba", "4j", 0, 0.1961, 0.5], ["Si", "4i", 0, 0.2722, 0], ["Si", "4j", 0, 0.08, 0.5], ["Si", "4j", 0, 0.4611, 0.5]], "relaxed_in": "r²SCAN", "starting_structure": "a calculated one from the Alexandria database"}, "ground_state": {"method": "r²SCAN", "program": "our DFT code", "energy_above_hull_meV_per_atom": 13, "magnetic_order": "none"}, "notes_on_the_results": {"notes": ["Within 1.5 eV of the Fermi level the density of states, per eV and atom and averaged over about 0.1 eV, is highest (0.84) at +0.55 eV. Within 1.5 eV of the Fermi level it is lowest (0.28) at −0.25 eV."]}, "run_times": {"this_property": ["Our DFT code, r²SCAN single point with density of states, 2 runs (11 atoms, 567 k-points, 3,328-point k-mesh for the density of states): 61 to 63 s each on 16 vCPUs (AMD EPYC).", "Of these, the runs added for the analysis of the shells (methods run: r²SCAN) used 17 vCPU-minutes.", "Of these, the runs added for the analysis of the Fermi level (methods run: r²SCAN) used 16 vCPU-minutes.", "A calculation may also rest on runs that weren't added for it."]}}